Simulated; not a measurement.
{"formula": "K3CeBr6", "space_group": "P2_1/c", "property": "relaxed structure and formation energy", "method": {"name": "r²SCAN+U (U = 1 eV on Ce)", "program": "dft", "known_error": "On oxides and halides of Ce and uranium in our tests, it missed measured formation enthalpies by 0.04 eV per atom on average."}, "notes": ["A learned potential took the relaxation's first steps, and DFT finished it. No distortion of lower symmetry was looked for, except any that an order of spins or orbitals brings, so the crystal may be unstable against one.", "The hull is built from a list of measured and predicted phases of these elements, in the same method. Most of those were relaxed by a learned potential and then loosely by DFT, which in a few left the potential's cell as it was.", "The energies of the metals with a U, and of O₂, F₂ and Cl₂, each have a shift that is fitted to measured formation enthalpies.", "A label such as K1 counts that element's sites, in the structure's order.", "The formation energy is relative to bcc K, Ce's fitted energy and solid Br₂.", "The electrons with a U may settle in several states, and this is the lowest that a search found in this cell. The moment on Ce is the spin alone, without the orbital moment, which opposes the spin and is usually larger.", "In our tests on UO₂, CeO₂ and CeF₃, the gap in r²SCAN+U was about 1 to 3 eV too narrow (against the measured gaps in Chen and Kaltsoyannis, J. Phys. Chem. C 126, 11426, 2022; Lukens et al., Chemical Science, 2023; and Itoh et al., Journal of Luminescence, 2009).", "r²SCAN+U can choose the wrong magnetic order, or give one to a crystal that really has none."], "caution": "Some of these results are doubtful; see the notes after them.", "values": {"formation_energy_eV_per_atom": -2.105, "energy_above_hull_meV_per_atom": 20, "band_gap_eV": 2.15, "gap_is_direct": true, "least_direct_gap_eV": 2.15, "density_g_per_cm3": 3.26, "volume_Å3_per_atom": 37.51, "magnetic_order": "ferromagnetic", "kind_of_order_is_decided_in_this_method": false, "net_moment_μB_per_formula_unit": 1.0, "dimensions_of_bonding": 3, "is_polar": false, "nearest_neighbours_Å": {"Ce–Br": 2.91, "K–Br": 3.2}, "neighbours": {"K1": "6 Br (2 at 3.20 and 4 at 3.26 Å) [KBr₆ octahedron, angles 83 to 97°]", "K2": "7 Br at 3.30 to 3.89 Å [1 more Br at 4.32 Å]", "Ce": "6 Br (2 at 2.91, 2 at 2.92 and 2 at 2.93 Å) [CeBr₆ octahedron]", "Br1": "1 Ce at 2.91 Å and 4 K at 3.20 to 3.89 Å", "Br2": "1 Ce at 2.93 Å and 3 K (1 at 3.26, 1 at 3.37 and 1 at 3.48 Å)", "Br3": "1 Ce at 2.92 Å and 3 K (1 at 3.26, 1 at 3.30 and 1 at 3.31 Å)"}, "lowest_mixture_of_other_formulas": [{"formula": "K2CeBr5", "space_group": "Pnma", "share_of_atoms": 0.8, "formation_energy_eV_per_atom": -2.16, "structure_is_from": "the Materials Project"}, {"formula": "KBr", "space_group": "Fm-3m", "share_of_atoms": 0.2, "formation_energy_eV_per_atom": -1.988, "structure_is_from": "the Materials Project"}], "energy_above_that_mixture_meV_per_atom": 20}, "structure": {"cell": {"a": 7.799, "b": 8.484, "c": 13.529, "beta": 123.06}, "sites": [["K", "2a", 0, 0, 0], ["K", "4e", 0.2071, 0.0862, 0.7419], ["Ce", "2d", 0.5, 0, 0.5], ["Br", "4e", 0.1354, 0.177, 0.4395], ["Br", "4e", 0.2546, 0.7108, 0.4204], ["Br", "4e", 0.405, 0.0612, 0.2626]], "relaxed_in": "r²SCAN+U (U = 1 eV on Ce)", "before_relaxation": {"source": "a calculated one from the Alexandria database", "space_group": "P2_1/c", "cell": {"a": 7.955, "b": 8.534, "c": 13.843, "beta": 123.59}, "sites": [["K", "2a", 0, 0, 0], ["K", "4e", 0.2101, 0.0796, 0.7415], ["Ce", "2d", 0.5, 0, 0.5], ["Br", "4e", 0.1429, 0.1796, 0.4396], ["Br", "4e", 0.2509, 0.7151, 0.4198], ["Br", "4e", 0.4045, 0.0619, 0.2663]]}}, "notes_on_the_results": {"notes": ["Another structure of this formula, one from the Materials Project in space group Fm-3m, lies 105 meV per atom above the crystal.", "The magnetic order is undecided, since the lowest states are too close to rank with confidence. The spins lie 7.8 Å or more apart and hardly couple, so they would be paramagnetic at all but the lowest temperatures.", "Occupations of the f shells' natural orbitals, out of 1 for each spin, with U = 1 eV on Ce: Ce, majority 1.00, 0.04, 0.03 × 2, 0.01 × 3 and minority 0.02 × 3, 0.01 × 3, 0.00.", "The band gap is direct, at the zone-boundary point k = (0, 0.5, 0). Both edges of the gap belong to the majority spin. The valence bands are as high at Γ, to within 0.01 eV. Here k is in the reciprocal axes of the conventional cell."]}, "run_times": {"relaxation_and_ground_state": ["The learned potential PET-MAD, first guess at the structure, which DFT may not use (20 atoms): 18 s on 4 vCPUs (AMD EPYC).", "r²SCAN+U single point, 9 runs (spin-polarised): from 16 s (20 atoms, 12 k-points, light settings) to 63 s (40 atoms, 6 k-points, light settings) on 16 vCPUs (Intel Xeon), summing to 5.5 min.", "r²SCAN+U single point, 4 runs (20 atoms, light settings): from 39 s (12 k-points) to 57 s (8 k-points, spin-polarised) on 4 vCPUs (Intel Xeon), summing to 3.3 min.", "r²SCAN+U search for the lowest filling of the orbitals, 2 runs (20 atoms, 4 k-points, spin-polarised, light settings): 47 to 67 s each on 4 vCPUs (Intel Xeon).", "r²SCAN+U relaxation, 3 runs (20 atoms, spin-polarised): from 4.2 min (60 k-points, 2 steps) to 6.3 min (18 k-points, 10 steps) on 16 vCPUs (Intel Xeon), summing to 15 min.", "r²SCAN+U single point with band energies, 2 runs (20 atoms, 60 k-points, spin-polarised): 88 s (bands at 57 k-points) and 90 s (bands at 37 k-points) on 16 vCPUs (Intel Xeon).", "Together these used 6.7 vCPU-hours."]}}